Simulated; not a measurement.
{"material": "amorphous SiO₂/largely crystalline HfO₂ with an oxide layer of 75% Yb and 25% Be", "family": "dipole layers between amorphous silica and largely crystalline hafnia", "design": {"dopant": "Be", "codopant": "Yb", "share": 75}, "added_cations_1e14_per_cm2": {"Be": 1.81, "Yb": 5.44}, "method": "Learned potentials made this structure. NEP89 quenched the two films, and PET-MAD relaxed them, and then, with every mass set to 25 u, melted the middle of the stack at 5000 K, held it at 3200 K for 4.5 ps, cooled it to 1400 K in 9 ps and then to 100 K, and relaxed it. r²SCAN in VASP at 420 eV (PAW, Γ point, dipole correction) then relaxed it for up to 12 steps, towards 0.12 eV/Å. Atoms tagged 0 stayed where the potentials put them, and those tagged 2 moved as one body. A threshold shift is the vacuum step of a blank, which is the same stack with a layer of HfO₂, less this stack's. The learned potential is poor for open 4f shells, so it melted Lu in place of Yb, and only the DFT relaxation tells the two apart. There Yb is trivalent, with its 4f electrons held in the core, so their levels are left out of the gap. Our DFT code has no PAW file of Eu, Gd or Yb with 4f in the core, so VASP calculated these cells. The undoped ones are our DFT code's.", "check_against_measurements": "This method missed its check: for six elements, differences between mean shifts were 0.32 V off, where 0.25 was allowed and predicting no change gives 0.44. That supports a large change's direction, and not its size. The other quantities are unchecked. No measured shift was compared for Be. No measured shift was compared for Yb.", "limits": "There is no silicon channel, gate metal or fixed charge, and the layer was put at the interface by hand. The potentials have no explicit long-range electrostatics. PET-MAD's energies favour large dipoles more than r²SCAN's do, so it probably exaggerates differences between layers. The slab's free faces can set its gap. The melt's height is fixed by an assumed volume for each oxide, which the added thickness mostly repeats.", "note": "This is one small glass. Its step scatters from glass to glass by 0.6 to 1.2 V, depending on the layer, so only the mean of many is a prediction. A state's shares are of its weight inside VASP's PAW spheres, and another division would give other shares.", "zero_of_the_shifts": "The blank only adds HfO₂ to HfO₂, which should shift nothing, yet its vacuum step lies 0.26 ± 0.05 V from that of the stack with no layer, for an unknown cause. So the zero of these shifts is unsure by about that much, and those from the blank were mostly more negative than the measured ones.", "threshold_shift_of_all_cells_V": {"mean": -0.31, "standard_error": 0.082, "cells": 125, "mean_from_the_stack_with_no_layer": -0.051}, "r2SCAN": {"vacuum_step_hafnia_less_silica_eV": -1.47, "slab_gap_eV": 3.377, "highest_filled_state_shares": {"O": 0.85, "Si": 0.0, "Hf": 0.08, "Yb": 0.07, "Be": 0.0}, "lowest_empty_state_shares": {"O": 0.14, "Si": 0.0, "Hf": 0.86, "Yb": 0.0, "Be": 0.0}, "threshold_shift_V": -0.156, "largest_force_left_eV_per_angstrom": 0.215, "dopants": {"Be": {"effective_coordination_number": 2.82, "oxygen_bond_angstrom": 1.536, "share_of_its_oxygens_on_Si": 0.67, "share_of_its_oxygens_on_Hf": 0.17}, "Yb": {"effective_coordination_number": 4.84, "oxygen_bond_angstrom": 2.183, "share_of_its_oxygens_on_Si": 0.54, "share_of_its_oxygens_on_Hf": 0.57}}, "Si_O_Si_bridges": 38, "oxygens_on_one_Si": 20, "O_O_bonds": 0}, "structure_from_the_learned_potentials": {"cell_angstrom": [10.5, 10.5, 29.0], "elements": "O Si O O O O O O O O O O O Si Si Si O O Si Si O O O O Si Si O Si Si O Si O Si O O O O Si O Si Si O O O Si O O O O O Si O O O O O O O Si O Si O Si O O Si Si Si Si O O O O Hf O O O Hf O O O Hf O O Hf O O Hf Hf O O Hf O O O O Hf O O O O Hf Hf O Hf O Hf Hf O Hf O O O Hf O O Hf O O Hf O O O Hf Hf O Hf O O O O Hf Hf O O Hf O O O O O Hf O O Yb O Be Be O Yb O Yb O O O Yb Yb O O O O Yb O", "tags": "1001100011101111001100100000111001101100011111010110100111100001110011001211212221112211222111111221212222212112122211212211211122122112211122211111111111111111111", "positions_angstrom": [[0.562, 6.022, 14.342], [8.002, 7.991, 6.271], [7.133, 3.147, 7.642], [8.205, 6.286, 9.546], [0.866, 3.721, 13.25], [8.863, 3.274, 5.734], [6.727, 7.056, 5.884], [1.797, 2.548, 8.721], [1.567, 9.52, 18.771], [2.656, 9.966, 12.854], [3.569, 6.543, 11.046], [3.029, 1.208, 6.807], [3.694, 1.209, 10.186], [8.099, 3.165, 14.678], [0.51, 4.446, 14.695], [1.631, 10.44, 11.754], [7.755, 9.486, 5.609], [6.931, 1.698, 5.385], [7.0, 4.808, 12.399], [4.777, 7.612, 11.27], [6.109, 5.636, 8.017], [7.339, 0.576, 7.745], [9.633, 3.396, 10.644], [2.779, 5.827, 8.623], [5.842, 5.8, 6.43], [6.678, 1.872, 8.512], [9.803, 2.257, 8.19], [6.895, 0.259, 6.187], [3.59, 10.08, 9.867], [0.138, 9.978, 12.136], [0.297, 8.521, 18.381], [10.271, 7.116, 8.402], [10.006, 3.238, 6.871], [1.693, 1.713, 11.559], [7.476, 2.047, 9.896], [5.298, 10.439, 6.189], [5.773, 4.978, 13.393], [9.303, 9.955, 11.195], [10.113, 4.796, 7.317], [2.876, 5.554, 7.023], [8.895, 7.682, 9.06], [7.709, 3.351, 13.044], [1.102, 5.768, 10.733], [5.229, 7.796, 12.802], [4.09, 1.918, 14.84], [2.984, 3.903, 10.569], [8.03, 8.326, 7.856], [6.561, 4.716, 10.784], [1.516, 6.285, 6.438], [8.11, 1.523, 14.757], [2.545, 2.386, 10.197], [4.183, 9.732, 8.355], [6.932, 9.992, 16.852], [0.881, 2.665, 6.222], [4.234, 6.1, 6.299], [9.242, 8.621, 10.286], [2.015, 9.871, 10.249], [4.463, 9.165, 10.832], [2.586, 5.526, 10.229], [3.01, 3.944, 6.829], [10.464, 6.344, 6.978], [6.355, 4.455, 5.615], [4.367, 0.51, 7.392], [8.58, 1.72, 17.75], [9.592, 0.72, 10.231], [6.641, 5.871, 9.585], [2.219, 2.569, 7.141], [7.271, 3.165, 6.029], [9.175, 2.191, 9.723], [5.902, 7.168, 10.192], [9.401, 7.14, 5.972], [5.075, 1.674, 8.295], [6.187, 9.847, 14.291], [9.096, 10.138, 23.187], [2.294, 2.247, 18.005], [0.268, 7.458, 19.701], [5.596, 8.674, 21.794], [9.136, 5.75, 19.334], [2.096, 0.897, 21.607], [2.097, 3.423, 21.795], [7.346, 0.932, 23.563], [7.374, 8.415, 18.181], [2.597, 6.406, 17.769], [8.205, 5.903, 12.565], [7.345, 7.556, 22.083], [3.844, 6.182, 23.555], [3.789, 7.26, 19.98], [4.066, 3.251, 17.947], [2.096, 10.14, 23.188], [3.847, 8.99, 23.615], [9.094, 0.892, 21.604], [5.63, 0.767, 19.542], [7.383, 2.101, 19.97], [9.47, 9.574, 18.251], [1.274, 4.345, 16.115], [5.551, 7.573, 18.033], [1.913, 6.645, 15.856], [3.846, 0.932, 23.558], [2.096, 8.673, 21.796], [7.228, 9.999, 19.568], [5.597, 6.149, 21.602], [8.988, 0.125, 16.102], [3.846, 2.307, 22.088], [9.096, 3.418, 21.799], [5.596, 4.891, 23.184], [7.343, 3.742, 23.613], [3.844, 7.558, 22.085], [7.314, 3.466, 17.988], [7.345, 8.99, 23.61], [2.178, 5.761, 19.572], [3.912, 2.03, 19.993], [0.347, 3.739, 23.613], [9.536, 3.795, 15.002], [5.597, 10.141, 23.187], [9.098, 8.669, 21.795], [0.343, 6.18, 23.563], [8.898, 0.766, 19.482], [3.836, 4.639, 19.479], [9.099, 6.142, 21.602], [2.255, 0.836, 19.436], [2.09, 6.146, 21.605], [3.846, 3.741, 23.613], [5.671, 2.084, 18.023], [5.456, 5.272, 15.36], [0.345, 7.552, 22.089], [5.576, 4.783, 17.614], [5.558, 6.05, 19.416], [7.249, 7.314, 19.988], [0.346, 8.989, 23.615], [7.345, 6.183, 23.555], [8.91, 9.101, 14.937], [2.096, 4.89, 23.186], [7.345, 2.305, 22.089], [0.494, 4.782, 19.476], [9.111, 4.276, 17.884], [0.346, 2.304, 22.087], [5.596, 3.424, 21.793], [7.257, 4.794, 19.547], [3.085, 8.345, 15.828], [0.294, 1.597, 19.724], [5.598, 0.898, 21.606], [9.096, 4.889, 23.187], [0.344, 0.93, 23.559], [3.607, 5.842, 15.205], [4.052, 9.159, 14.139], [6.514, 6.901, 15.36], [1.8, 2.496, 13.085], [5.915, 10.389, 15.752], [8.717, 7.019, 17.895], [6.876, 0.996, 13.051], [7.088, 3.743, 15.792], [7.434, 8.023, 13.879], [2.621, 1.99, 14.198], [0.128, 1.122, 16.247], [4.254, 3.163, 15.917], [3.532, 8.4, 17.962], [10.128, 4.977, 11.846], [4.046, 10.207, 18.993], [0.624, 7.858, 16.979], [7.977, 9.955, 12.089], [4.433, 0.476, 15.647], [0.25, 2.867, 17.416], [5.183, 1.961, 13.65]]}, "structure_after_r2SCAN": {"cell_angstrom": [10.5, 10.5, 29.0], "elements": "O Si O O O O O O O O O O O Si Si Si O O Si Si O O O O Si Si O Si Si O Si O Si O O O O Si O Si Si O O O Si O O O O O Si O O O O O O O Si O Si O Si O O Si Si Si Si O O O O Hf O O O Hf O O O Hf O O Hf O O Hf Hf O O Hf O O O O Hf O O O O Hf Hf O Hf O Hf Hf O Hf O O O Hf O O Hf O O Hf O O O Hf Hf O Hf O O O O Hf Hf O O Hf O O O O O Hf O O Yb O Be Be O Yb O Yb O O O Yb Yb O O O O Yb O", "tags": "1001100011101111001100100000111001101100011111010110100111100001110011001211212221112211222111111221212222212112122211212211211122122112211122211111111111111111111", "positions_angstrom": [[0.12, 6.038, 13.926], [8.002, 7.991, 6.271], [7.133, 3.147, 7.642], [8.199, 6.293, 9.58], [0.508, 3.727, 12.996], [8.863, 3.274, 5.734], [6.727, 7.056, 5.884], [1.797, 2.548, 8.721], [1.111, 9.621, 18.35], [2.586, 10.011, 12.663], [3.528, 6.55, 10.979], [3.029, 1.208, 6.807], [3.657, 1.217, 10.195], [7.768, 3.192, 14.428], [0.144, 4.482, 14.401], [1.51, 10.471, 11.62], [7.755, 9.486, 5.609], [6.931, 1.698, 5.385], [6.747, 4.871, 12.25], [4.716, 7.623, 11.153], [6.109, 5.636, 8.017], [7.339, 0.576, 7.745], [9.528, 3.488, 10.556], [2.779, 5.827, 8.623], [5.842, 5.8, 6.43], [6.678, 1.872, 8.512], [9.803, 2.257, 8.19], [6.895, 0.259, 6.187], [3.517, 10.1, 9.831], [0.048, 9.991, 12.091], [-0.15, 8.613, 17.954], [10.271, 7.116, 8.402], [10.006, 3.238, 6.871], [1.524, 1.722, 11.404], [7.43, 2.03, 9.918], [5.298, 10.439, 6.189], [5.449, 5.0, 13.145], [9.217, 9.98, 11.15], [10.113, 4.796, 7.317], [2.876, 5.554, 7.023], [8.895, 7.682, 9.06], [7.466, 3.441, 12.81], [1.053, 5.789, 10.681], [5.146, 7.759, 12.68], [3.779, 1.982, 14.484], [2.937, 3.915, 10.579], [8.03, 8.326, 7.856], [6.415, 4.719, 10.632], [1.516, 6.285, 6.438], [7.747, 1.558, 14.422], [2.512, 2.404, 10.186], [4.183, 9.732, 8.355], [6.612, 10.09, 16.43], [0.881, 2.665, 6.222], [4.234, 6.1, 6.299], [9.245, 8.614, 10.283], [1.918, 9.906, 10.112], [4.384, 9.183, 10.798], [2.54, 5.518, 10.211], [3.01, 3.944, 6.829], [10.464, 6.344, 6.978], [6.355, 4.455, 5.615], [4.367, 0.51, 7.392], [8.155, 1.834, 17.319], [9.552, 0.744, 10.199], [6.61, 5.916, 9.538], [2.219, 2.569, 7.141], [7.271, 3.165, 6.029], [9.144, 2.22, 9.706], [5.88, 7.24, 10.096], [9.401, 7.14, 5.972], [5.075, 1.674, 8.295], [5.93, 9.943, 13.917], [8.614, 10.251, 22.694], [1.846, 2.37, 17.563], [-0.193, 7.563, 19.276], [5.114, 8.788, 21.301], [8.66, 5.86, 18.892], [1.614, 1.011, 21.114], [1.615, 3.536, 21.302], [6.865, 1.045, 23.07], [6.917, 8.497, 17.707], [2.197, 6.488, 17.31], [7.884, 6.026, 12.46], [6.864, 7.669, 21.59], [3.363, 6.296, 23.062], [3.3, 7.367, 19.519], [3.602, 3.36, 17.515], [1.615, 10.253, 22.695], [3.366, 9.103, 23.122], [8.612, 1.005, 21.111], [5.162, 0.872, 19.071], [6.916, 2.205, 19.501], [9.03, 9.662, 17.841], [0.94, 4.497, 15.797], [5.077, 7.712, 17.624], [1.518, 6.772, 15.436], [3.365, 1.045, 23.065], [1.615, 8.786, 21.303], [6.75, 10.112, 19.083], [5.115, 6.262, 21.109], [8.666, 0.196, 15.736], [3.364, 2.42, 21.595], [8.614, 3.531, 21.306], [5.115, 5.005, 22.691], [6.861, 3.855, 23.12], [3.363, 7.672, 21.592], [6.86, 3.553, 17.619], [6.863, 9.103, 23.117], [1.721, 5.86, 19.101], [3.442, 2.143, 19.522], [-0.134, 3.852, 23.12], [9.227, 3.763, 14.832], [5.115, 10.254, 22.694], [8.616, 8.782, 21.302], [-0.138, 6.293, 23.07], [8.425, 0.853, 19.018], [3.368, 4.746, 19.043], [8.618, 6.255, 21.11], [1.785, 0.955, 18.964], [1.609, 6.26, 21.112], [3.365, 3.855, 23.12], [5.21, 2.205, 17.593], [5.046, 5.394, 15.046], [-0.136, 7.666, 21.596], [5.116, 4.898, 17.212], [5.087, 6.165, 18.957], [6.793, 7.425, 19.519], [-0.135, 9.102, 23.122], [6.864, 6.296, 23.062], [8.681, 9.136, 14.652], [1.614, 5.004, 22.694], [6.863, 2.418, 21.596], [0.04, 4.894, 19.019], [8.637, 4.375, 17.513], [-0.135, 2.417, 21.594], [5.114, 3.537, 21.3], [6.774, 4.921, 19.13], [2.622, 8.476, 15.482], [-0.178, 1.713, 19.258], [5.117, 1.011, 21.113], [8.615, 5.003, 22.694], [-0.138, 1.043, 23.066], [3.241, 6.051, 14.736], [3.878, 9.11, 13.928], [6.151, 7.004, 15.145], [1.449, 2.53, 12.868], [5.652, 10.546, 15.334], [8.282, 7.12, 17.457], [6.558, 1.066, 12.648], [6.716, 3.814, 15.473], [7.201, 8.045, 13.647], [2.278, 2.012, 13.945], [-0.219, 1.197, 15.939], [3.908, 3.291, 15.509], [3.059, 8.526, 17.566], [9.895, 5.194, 11.655], [3.57, 10.35, 18.533], [0.205, 7.911, 16.578], [7.832, 9.994, 11.932], [4.166, 0.568, 15.31], [-0.21, 2.983, 17.055], [4.874, 2.038, 13.294]]}, "run_times": ["melt and quench of 2 cells with the learned potential PET-MAD, 64 runs (163 atoms): 3,358 to 9,322 s each on 4 vCPUs (AMD EPYC).", "r²SCAN relaxation in VASP, 128 runs (163 atoms): 1,114 to 22,033 s each on 16 vCPUs (AMD EPYC, Intel Xeon).", "HSE06 single point in VASP, 4 runs (163 atoms): 1,211 to 2,397 s each on 16 vCPUs (AMD EPYC, Intel Xeon)."]}